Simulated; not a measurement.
{"formula": "Zr3TaCr8", "space_group": "R3m", "property": "magnetic moments under pressure", "method": {"name": "r²SCAN, from cells of slightly less and more volume with the shape and atoms relaxed, at 0 K", "program": "dft", "known_error": "In our tests of r²SCAN on three strongly magnetic metals, the net moment's fall with pressure was within 12% of the measured one in two of them, but three times too small in YFe₂, and in 29 crystals whose d ln m/d ln V was 1 or more, another meta-GGA found no magnetic order in half, and typically differed by a factor of two in the rest."}, "notes": ["The values leave out spin–orbit coupling.", "The remaining notes are on the crystal's structure and ground state.", "r²SCAN puts the magnetic metals Cr, Fe and Co too low in energy beside many of their compounds, so one that has been made can seem unstable, most of all where that element is among its competing phases.", "r²SCAN can give a metal moments that are too large, or that the real one lacks, and can choose the wrong order."], "caution": "Some of these results are doubtful; see the notes after them.", "values": {"log_moment_slope_with_log_volume": 15.5, "hydrostatic_bulk_modulus_GPa": 155}, "structure": {"cell": {"a": 4.999, "c": 24.509}, "sites": [["Zr", "3a", 0, 0, 0], ["Zr", "3a", 0, 0, 0.1256], ["Zr", "3a", 0, 0, 0.5014], ["Ta", "3a", 0, 0, 0.6254], ["Cr", "3a", 0, 0, 0.3128], ["Cr", "3a", 0, 0, 0.813], ["Cr", "9b", 0.1669, 0.8331, 0.898], ["Cr", "9b", 0.1668, 0.8332, 0.3948]], "relaxed_in": "r²SCAN", "starting_structure": "a calculated one, made by putting other elements into a structure from the Materials Project or the Crystallography Open Database and relaxing it with the learned potential PET-OMat"}, "ground_state": {"method": "r²SCAN", "program": "dft", "energy_above_hull_meV_per_atom": 147, "magnetic_order": "antiferromagnetic"}, "notes_on_the_results": {"notes": ["With 2% less and more volume (steps of 0.02 in ln V), and the shape and atoms relaxed, in the same magnetic order, the pressure changes by +3.26 and −2.93 GPa, which is a bulk modulus of 155 GPa. Each 1% of volume changes a by 0.35% and c by 0.30%.", "The integral of the spin density's size, which is 0.51 μB per atom, changes by −33.86% when squeezed and by +28.06% when stretched, so d ln m/d ln V is 15.48.", "Its elastic constants didn't settle whether the structure is mechanically stable, and these results are for it with its symmetry kept.", "The remaining notes are on the crystal's structure and ground state.", "In its magnetic order, a distortion strains the crystal by up to 0.4%, which is averaged out in the structure that is given."]}, "run_times": {"this_property": ["r²SCAN relaxation in a fixed cell, 8 runs (24 atoms, 270 k-points, spin-polarised): from 4.4 min (2 steps) to 9.1 min (3 steps) on 16 vCPUs, summing to 47 min."]}}